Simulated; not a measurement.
{"title": "Hydrogen abstraction by a radical, on α-cristobalite SiO₂(101) with 4.9 single silanols per nm²: first Sb(NMe₂)₃ binds at O–H and loses NMe₂ as HNMe₂; and in this step the radical O takes a hydrogen from the grafted group's NMe₂", "sort": "hydrogen abstraction by a radical", "process": "Steps of this sort occur in a plasma's half-cycle of atomic layer deposition. These molecules and this surface are one of many combinations that were calculated for comparison, and need not be a working process.", "equation": "O–Sb(NMe₂)₂* + O → O–Sb(NMe₂)(NMeCH₂)* + OH", "notation": "A star marks what is bound to the surface. The atoms before a grafted atom count the surface's hydrogens that its ligands have taken, and it may be bonded to more. NMe₂ is dimethylamido.", "surface": "α-cristobalite SiO₂(101) with 4.9 single silanols per nm², carrying the product of O–H* + Sb(NMe₂)₃ → O–Sb(NMe₂)₂* + HNMe₂. Its Sb atom is bonded to one O of the face's own", "molecules": ["Sb(NMe₂)₃, tris(dimethylamido)antimony", "O, oxygen atom"], "series": [{"series": "on α-cristobalite SiO₂(101) with 4.9 single silanols per nm²: first M(NMe₂)₃ binds at O–H and loses NMe₂ as HNMe₂; and in this step the radical O takes a hydrogen from the grafted group's NMe₂", "what_changes": "the central atom M", "here": "Sb"}, {"series": "on α-cristobalite SiO₂(101) with 4.9 single silanols per nm²: first SbL₃ binds at O–H and loses L as HL; and in this step the radical O takes a hydrogen from the grafted group's L", "what_changes": "the ligand L", "here": "NMe₂"}, {"series": "on α-cristobalite SiO₂(101) with 4.9 single silanols per nm²: first Sb(NMe₂)₃ binds at O–H and loses NMe₂ as HNMe₂; and in this step the radical R takes a hydrogen from the grafted group's NMe₂", "what_changes": "the radical R", "here": "O"}], "method": {"slab": "The slab was cut from the bulk crystal, with two sheets of tetrahedra. Its lowest layers are held at the bulk's places, and their cut bonds are capped with H. Its top was annealed with the learned potential PET-MAD-S 1.6, and r²SCAN+rVV10 then chose among several forms. The cell has r²SCAN+rVV10's own lattice constants. For this record DFT relaxed all but the 40 held atoms of the slab's 130 (Si₃₂SbC₄H₂₇N₂O₆₄), in a periodic cell of 12.86 by 12.86 Å at 99° (1.63 nm²) that is 25 Å high.", "dft": "Plane-wave PAW DFT in our DFT code, with a cutoff of 540 eV (around which the plane waves fade out), the Γ point alone, Gaussian smearing of 0.01 eV and a dipole correction. Each gas is one molecule in a box, at the same cutoff. Structures were converged on r²SCAN+rVV10's own forces, to 0.03 eV/Å unless a doubt says otherwise, by our optimiser, in which a learned potential only chooses the next point. Each energy is then a single point with a search for lower electronic states, magnetic ones included. The values in HSE06-D3(BJ), rev-vdW-DF2, RPBE and ωB97M-V are such single points on r²SCAN+rVV10's structures, and not those methods' own minima or saddles. RPBE has no dispersion term, so can put a state that dispersion binds, as it does a large adsorbed molecule, far too high.", "search": "The radical was set down by rule at the 2 most open sites, and the path was sought in DFT from there. A wider search, with a learned potential, gave no path that DFT followed without other bonds changing. Another path, or another reaction altogether, may exist.", "zero_point_terms": "They are harmonic, from the vibrations of 6 atoms at and around the reacting bonds, with all the others held. Each is for r²SCAN+rVV10's own states, and needn't suit a method whose value is between others.", "warnings": "The optimiser's points go through the program's interface for dynamics, which can warn of a trajectory's energy whenever the search jumps to an unrelated structure. A real change of electronic state at a given structure shows against its single point, and is then listed as a doubt."}, "known_errors": ["This sort of step hasn't been checked against measurements. Where 17 of our saddles' energies from the gas were set against experiments, mostly for small molecules on silicon and metals, r²SCAN+rVV10 was off by 0.38 eV on average (70% of their mean size), and too low in 16. On the same structures the error was 0.30 eV (55%) in rev-vdW-DF2, 0.28 eV (51%) in RPBE.", "On our structures, mostly of non-metals, VASP's single points repeated 133 of r²SCAN+rVV10's barriers to 0.008 eV on average (1% of their mean size), and 159 reaction energies to 0.012 eV (1%). A finer k-mesh moved such values by under 0.01 eV on average (under 1%), and by 0.17 eV at most.", "Energies are electronic ones, extrapolated to no smearing, with no zero-point, thermal or entropy terms and no spin–orbit coupling. They hold for this slab and coverage, and the slab's size wasn't varied for this case."], "reacting_bonds": {"where_the_product's_search_began": "from a CH₃ bonded to one N", "bonds_to_form": ["O131–H117"], "bonds_to_break": ["C113–H117"]}, "outcome": "No path for this step was found, so the barrier is unknown. One search ended thus: “It reacted in another way first.” The product is the lowest that a separate search with the potential found, relaxed by DFT.", "values": [{"quantity": "barrier", "definition": "No path was found.", "eV": null}, {"quantity": "reaction energy", "definition": "The energy of the products apart less that of the reactants apart. It's negative where the step releases energy.", "eV": {"r²SCAN+rVV10": -0.66, "HSE06-D3(BJ)": -0.56, "rev-vdW-DF2": -0.73, "RPBE": -0.86, "ωB97M-V": -0.45}, "agreement": "The slab's 4 methods with dispersion agree on the sign, and span 0.28 eV, or 42% of r²SCAN+rVV10's value. RPBE, without dispersion, has the same sign as r²SCAN+rVV10.", "zero_point_term_to_add_eV": {"r²SCAN+rVV10": -0.12}}], "states": {"about": "All of these are r²SCAN+rVV10's, unless a key names another method. An atom's number is its place in the cell, and a bonded neighbour is any atom within about 1.3 times the sum of the covalent radii, which at a saddle can be a mere contact. Stiff vibrations are the harmonic ones above 1300 cm⁻¹, of the atoms around the reacting bonds alone. Atoms' moments are Hirshfeld's. A slab's gap and edges are those of the whole thin slab at its k-points, surface states and underside included, so they aren't the material's own. Where a molecule has no bound empty level, its LUMO is a state of its box. The dipole is the whole cell's, and is positive where its positive end is on top.", "in_order": [{"state": "the surface before the step", "is": "a minimum", "lengths_Å": {"C113–H117": 1.09}, "stiff_vibrations_per_cm": [1439, 1484, 1501, 2965, 3040, 3128], "bonded_neighbours_Å": {"C113": "H117 1.09, H116 1.09, H118 1.10, N114 1.47", "H117": "C113 1.09"}, "bader_charges_e": {"C113": 0.35, "H117": 0.02}, "gap_eV": {"r²SCAN+rVV10": 3.85, "HSE06-D3(BJ)": 4.71}, "band_edges_from_the_vacuum_eV": {"r²SCAN+rVV10": {"highest_filled": -5.26, "lowest_empty": -1.42}, "HSE06-D3(BJ)": {"highest_filled": -5.89, "lowest_empty": -1.18}}, "dipole_e_Å": 0.53}, {"state": "the arriving gas", "is": "an atom of O", "bonded_neighbours_Å": {"O131": "none"}, "bader_charges_e": {"O131": 0.0}, "moments_muB": {"molecule": 2.0, "O131": 2.0}}, {"state": "the surface after the step", "is": "a minimum", "stiff_vibrations_per_cm": [1308, 1487, 3080, 3200], "bonded_neighbours_Å": {"C113": "H116 1.08, H118 1.09, N114 1.37"}, "bader_charges_e": {"C113": 0.33}, "moments_muB": {"cell": 1.0, "C113": 0.45, "N114": 0.23}, "gap_eV": {"r²SCAN+rVV10": 1.7, "HSE06-D3(BJ)": 2.47}, "band_edges_from_the_vacuum_eV": {"r²SCAN+rVV10": {"highest_filled": -3.7, "lowest_empty": -2.0}, "HSE06-D3(BJ)": {"highest_filled": -4.19, "lowest_empty": -1.72}}, "dipole_e_Å": 0.41}, {"state": "the leaving gas", "is": "a molecule of HO", "lengths_Å": {"O131–H117": 0.97}, "stiff_vibrations_per_cm": [3716], "bonded_neighbours_Å": {"H117": "O131 0.97", "O131": "H117 0.97"}, "bader_charges_e": {"H117": 0.56, "O131": -0.56}, "moments_muB": {"molecule": 1.0, "O131": 0.96}, "homo_lumo_gap_eV": {"r²SCAN+rVV10": 2.34, "HSE06-D3(BJ)": 4.1}}]}, "structures": {"about": "Positions in Å of the reacting groups and the atoms that hold them, with the vacuum along +z. The slab is periodic in its plane, so two bonded atoms may be printed a cell apart. The minima and saddles are r²SCAN+rVV10's.", "the surface before the step": "C113 1.34 13.65 17.20; N114 1.91 13.22 15.92; H116 1.21 14.73 17.18; H117 0.37 13.18 17.37; H118 2.00 13.41 18.05", "the surface after the step": "C113 2.47 13.36 16.08; N114 1.66 12.31 16.44; H116 3.32 13.13 15.45; H118 2.54 14.19 16.77"}, "run_times": ["search for the lowest product with the learned potential PET-MAD and D3(BJ), 2 runs (131 to 140 atoms): 586 to 741 s each on 16 vCPUs (AMD EPYC).", "first guesses at the step's saddles with the learned potential PET-MAD and D3(BJ) (140 atoms): 758 s on 16 vCPUs (AMD EPYC).", "relaxations with a learned potential, and not DFT (130 atoms): 64 s on one shared H100.", "checks of the proposed structures with the learned potential PET-MAD and D3(BJ) (140 atoms): 97 s on 8 vCPUs (AMD EPYC).", "r²SCAN+rVV10 relaxation in our DFT code, with the learned potential PET-MAD choosing the steps, 11 runs (112 to 130 atoms): 32 to 914 s each on 16 vCPUs (AMD EPYC, Intel Xeon).", "r²SCAN+rVV10 single point in our DFT code, with a search for lower electronic states, 11 runs (112 to 130 atoms): 43 to 333 s each on 16 vCPUs (AMD EPYC, AMD EPYC 9755, Intel Xeon, Intel Xeon 6975P-C).", "r²SCAN+rVV10 relaxation of a molecule in our DFT code, with the learned potential PET-MAD choosing the steps (28 atoms): 65 s on 16 vCPUs (Intel Xeon).", "r²SCAN+rVV10 single point of a molecule in our DFT code, with a search for lower electronic states (28 atoms): 39 s on 16 vCPUs (Intel Xeon).", "r²SCAN+rVV10 relaxation of a molecule in our DFT code, with the learned potential PET-MAD choosing the steps, 2 runs (1 to 2 atoms): 26 to 46 s each on 8 vCPUs (AMD EPYC, Intel Xeon).", "r²SCAN+rVV10 single point of a molecule in our DFT code, with a search for lower electronic states, 2 runs (1 to 2 atoms): 25 to 29 s each on 8 vCPUs (AMD EPYC, AMD EPYC 9755).", "r²SCAN+rVV10 search for saddles and their ends in our DFT code, with the learned potential PET-MAD choosing the steps (131 atoms): 12,836 s on 16 vCPUs (Intel Xeon).", "rev-vdW-DF2 single point of a molecule in our DFT code, with a search for lower electronic states, 2 runs (1 to 2 atoms): 21 to 44 s each on 8 vCPUs (AMD EPYC, Intel Xeon).", "RPBE single point of a molecule in our DFT code, with a search for lower electronic states, 2 runs (1 to 2 atoms): 10 to 25 s each on 8 vCPUs (AMD EPYC, Intel Xeon).", "HSE06-D3(BJ) single point of a molecule in our DFT code, with a search for lower electronic states, 2 runs (1 to 2 atoms): 10 to 33 s each on 8 vCPUs (AMD EPYC, Intel Xeon).", "ωB97M-V single point of a molecule in our DFT code, with a search for lower electronic states, 2 runs (1 to 2 atoms): 20 to 45 s each on 8 vCPUs (AMD EPYC, AMD EPYC 9755).", "rev-vdW-DF2 single point in our DFT code, with a search for lower electronic states, 2 runs (129 to 130 atoms): 44 to 112 s each on 16 vCPUs (AMD EPYC, AMD EPYC 9755).", "RPBE single point in our DFT code, with a search for lower electronic states, 2 runs (129 to 130 atoms): 30 to 102 s each on 16 vCPUs (AMD EPYC, Intel Xeon).", "HSE06-D3(BJ) single point in our DFT code, with a search for lower electronic states, 2 runs (129 to 130 atoms): 14 to 15 s each on one H100.", "ωB97M-V single point in our DFT code, with a search for lower electronic states, 2 runs (129 to 130 atoms): 27 s each on one H100.", "r²SCAN+rVV10 force constants by finite differences in our DFT code, 2 runs (129 to 130 atoms): 556 to 778 s each on 16 vCPUs (Intel Xeon 6975P-C).", "r²SCAN+rVV10 force constants by finite differences in our DFT code, 2 runs (1 to 2 atoms): 32 to 49 s each on 8 vCPUs (AMD EPYC).", "search for the step's paths with the learned potential PET-MAD and D3(BJ) (131 atoms): 4,149 s on 16 vCPUs (AMD EPYC)."]}